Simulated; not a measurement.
{"material": "amorphous SiO₂/largely crystalline HfO₂ with an oxide layer of 50% In and 50% Na", "family": "dipole layers between amorphous silica and largely crystalline hafnia", "design": {"dopant": "Na", "codopant": "In", "share": 50}, "added_cations_1e14_per_cm2": {"In": 3.63, "Na": 3.63}, "method": "Learned potentials made this structure. NEP89 quenched the two films, and PET-MAD relaxed them, and then, with every mass set to 25 u, melted the middle of the stack at 5000 K, held it at 3200 K for 4.5 ps, cooled it to 1400 K in 9 ps and then to 100 K, and relaxed it. r²SCAN at 500 eV (PAW, Γ point, dipole correction) then relaxed it for up to 12 steps, towards 0.12 eV/Å. Atoms tagged 0 stayed where the potentials put them, and those tagged 2 moved as one body. The undoped stacks' and crystalline oxides' values were calculated beforehand in the DFT code, with the same PAW files. A threshold shift is the vacuum step of a blank, which is the same stack with a layer of HfO₂, less this stack's.", "check_against_measurements": "This method missed its check: for six elements, differences between mean shifts were 0.32 V off, where 0.25 was allowed and predicting no change gives 0.44. That supports a large change's direction, and not its size. The other quantities are unchecked. No measured shift was compared for In. No measured shift was compared for Na.", "limits": "There is no silicon channel, gate metal or fixed charge, and the layer was put at the interface by hand. The potentials have no explicit long-range electrostatics. PET-MAD's energies favour large dipoles more than r²SCAN's do, so it probably exaggerates differences between layers. The slab's free faces can set its gap. The melt's height is fixed by an assumed volume for each oxide, which the added thickness mostly repeats.", "note": "This is one small glass. Its step scatters from glass to glass by 0.6 to 1.2 V, depending on the layer, so only the mean of many is a prediction. A state's shares are as the DFT code divides it among the atoms, and another division would give other shares.", "zero_of_the_shifts": "The blank only adds HfO₂ to HfO₂, which should shift nothing, yet its vacuum step lies 0.26 ± 0.05 V from that of the stack with no layer, for an unknown cause. So the zero of these shifts is unsure by about that much, and those from the blank were mostly more negative than the measured ones.", "threshold_shift_of_all_cells_V": {"mean": -0.918, "standard_error": 0.085, "cells": 128, "mean_from_the_stack_with_no_layer": -0.653}, "r2SCAN": {"vacuum_step_hafnia_less_silica_eV": -0.568, "slab_gap_eV": 2.996, "highest_filled_state_shares": {"O": 0.95, "Si": 0.0, "Hf": 0.04, "Na": 0.0, "In": 0.0}, "lowest_empty_state_shares": {"O": 0.55, "Si": 0.06, "Hf": 0.03, "Na": 0.03, "In": 0.33}, "threshold_shift_V": -0.523, "largest_force_left_eV_per_angstrom": 0.061, "dopants": {"In": {"effective_coordination_number": 4.44, "oxygen_bond_angstrom": 2.109, "share_of_its_oxygens_on_Si": 0.6, "share_of_its_oxygens_on_Hf": 0.47}, "Na": {"effective_coordination_number": 3.58, "oxygen_bond_angstrom": 2.419, "share_of_its_oxygens_on_Si": 0.85, "share_of_its_oxygens_on_Hf": 0.31}}, "Si_O_Si_bridges": 38, "oxygens_on_one_Si": 20, "O_O_bonds": 0}, "structure_from_the_learned_potentials": {"cell_angstrom": [10.5, 10.5, 29.0], "elements": "O O O Si O O Si Si O O O O O O Si O O Si Si O O O Si O O Si Si Si Si O O O Si Si O O O O O O O O O Si O Si O O O O O O Si Si Si O Si O Si O Si O O Si O Si Si O O O O O O O Hf Hf O O O Hf O O O Hf O Hf Hf O O O O Hf O Hf O O Hf O Hf O Hf O O Hf O Hf O O O O O O Hf O O O O Hf Hf Hf O O O O O Hf O Hf O O O Hf Hf Hf O O Hf O Hf O O O O O Na In Na O Na O In In O O In O O O O Na", "tags": "0101010001001100011110011111000000101000011100110011001110000000111100112121111221111222211111112111122221221222211122112221111212112112212211211111111111111111", "positions_angstrom": [[1.491, 1.993, 8.944], [9.758, 4.966, 9.887], [9.067, 2.102, 5.438], [5.554, 3.313, 17.126], [9.126, 8.83, 7.596], [0.74, 6.181, 11.635], [10.117, 4.784, 8.32], [3.852, 3.66, 6.607], [1.049, 8.034, 7.663], [4.766, 8.617, 10.418], [8.272, 7.332, 5.596], [5.706, 0.946, 8.165], [7.23, 2.286, 9.619], [0.554, 10.051, 9.148], [5.2, 6.271, 7.222], [8.322, 10.027, 5.401], [3.523, 3.583, 8.167], [0.622, 0.93, 9.982], [4.398, 3.935, 11.636], [8.43, 1.721, 14.691], [9.798, 3.88, 15.193], [2.605, 4.09, 5.695], [10.39, 8.672, 8.598], [1.437, 0.886, 11.388], [4.85, 5.973, 13.906], [3.928, 6.747, 14.981], [9.218, 2.974, 14.007], [8.341, 0.303, 11.223], [1.323, 4.971, 6.069], [8.034, 4.657, 5.792], [4.728, 7.453, 6.216], [4.507, 6.543, 8.669], [7.152, 0.854, 8.916], [3.943, 8.838, 6.512], [2.602, 7.146, 10.186], [4.949, 4.838, 6.517], [8.546, 6.563, 11.702], [9.481, 3.463, 7.616], [6.614, 1.457, 5.719], [8.233, 0.871, 7.697], [0.058, 4.29, 5.33], [7.445, 10.154, 9.967], [5.023, 3.15, 12.942], [3.855, 7.853, 9.369], [1.112, 4.947, 7.698], [1.286, 8.006, 6.05], [9.572, 1.119, 10.496], [3.654, 2.797, 10.626], [4.82, 10.1, 6.085], [6.773, 6.34, 7.483], [7.397, 1.32, 12.097], [9.999, 7.701, 9.827], [9.26, 3.594, 5.999], [5.319, 1.043, 6.575], [2.59, 3.18, 9.412], [3.322, 5.178, 11.86], [1.13, 1.352, 12.988], [9.29, 6.03, 7.68], [9.034, 8.709, 5.971], [0.013, 8.662, 5.322], [8.076, 6.075, 6.599], [2.578, 8.879, 5.662], [1.52, 6.485, 5.573], [8.101, 0.973, 6.074], [0.733, 0.068, 13.889], [2.129, 5.755, 10.914], [9.812, 6.37, 10.808], [10.344, 2.41, 12.965], [3.565, 8.89, 8.091], [4.25, 2.17, 6.179], [3.302, 0.416, 15.875], [8.534, 9.678, 12.34], [7.012, 5.422, 22.972], [8.251, 9.269, 15.02], [4.3, 5.659, 23.072], [8.817, 9.121, 16.892], [7.186, 2.998, 17.02], [5.638, 7.008, 19.119], [4.843, 7.046, 16.305], [4.417, 1.756, 23.111], [8.324, 0.307, 23.114], [10.25, 7.888, 16.197], [7.073, 3.558, 19.772], [3.899, 5.574, 19.37], [5.23, 4.773, 17.8], [7.082, 7.349, 22.285], [1.518, 3.615, 21.502], [5.379, 7.372, 23.504], [0.098, 3.539, 23.091], [4.332, 9.267, 18.28], [8.207, 0.033, 18.35], [7.501, 0.19, 13.953], [3.784, 8.319, 14.49], [8.963, 4.117, 17.004], [8.486, 1.307, 20.622], [1.301, 10.357, 19.51], [9.675, 9.129, 22.907], [2.966, 7.081, 20.422], [9.482, 6.413, 19.322], [5.013, 3.308, 15.59], [7.134, 1.843, 18.814], [8.141, 8.107, 23.678], [8.427, 6.232, 21.14], [9.29, 5.159, 22.665], [5.807, 2.006, 21.678], [10.014, 0.842, 19.049], [2.831, 2.166, 22.029], [5.01, 5.446, 21.257], [2.258, 8.682, 16.929], [2.446, 5.072, 22.508], [3.095, 0.048, 23.271], [8.599, 9.063, 21.196], [6.502, 3.928, 21.523], [2.445, 6.157, 15.288], [3.361, 9.58, 20.911], [2.646, 4.166, 19.917], [10.374, 6.819, 23.151], [4.29, 8.986, 22.741], [1.299, 6.743, 16.815], [2.512, 8.627, 19.137], [4.748, 3.706, 23.586], [5.608, 0.067, 23.231], [8.135, 3.346, 22.57], [5.627, 0.151, 14.658], [7.38, 5.378, 15.814], [6.568, 6.455, 17.374], [8.036, 5.344, 18.314], [9.502, 1.851, 22.448], [9.424, 2.548, 18.252], [0.322, 0.401, 23.058], [2.817, 6.578, 18.077], [4.502, 9.271, 16.18], [6.944, 0.166, 21.605], [6.188, 8.963, 19.013], [6.493, 8.809, 16.969], [2.993, 7.399, 22.967], [1.804, 0.27, 21.538], [10.348, 0.013, 17.152], [1.41, 6.876, 21.76], [5.915, 8.82, 21.338], [0.436, 1.888, 20.855], [0.148, 5.225, 20.983], [0.952, 8.845, 21.874], [6.127, 0.319, 19.748], [9.298, 7.805, 13.553], [1.352, 10.157, 15.781], [7.052, 7.782, 10.417], [8.037, 3.859, 13.189], [4.174, 0.362, 10.155], [2.445, 2.11, 13.465], [6.245, 4.528, 14.276], [7.296, 3.33, 11.314], [5.727, 4.594, 10.988], [5.206, 2.077, 18.074], [4.152, 1.735, 14.478], [1.809, 4.464, 9.988], [10.48, 5.397, 17.695], [8.18, 7.792, 18.4], [0.578, 7.608, 19.268], [4.318, 7.595, 12.353]]}, "structure_after_r2SCAN": {"cell_angstrom": [10.5, 10.5, 29.0], "elements": "O O O Si O O Si Si O O O O O O Si O O Si Si O O O Si O O Si Si Si Si O O O Si Si O O O O O O O O O Si O Si O O O O O O Si Si Si O Si O Si O Si O O Si O Si Si O O O O O O O Hf Hf O O O Hf O O O Hf O Hf Hf O O O O Hf O Hf O O Hf O Hf O Hf O O Hf O Hf O O O O O O Hf O O O O Hf Hf Hf O O O O O Hf O Hf O O O Hf Hf Hf O O Hf O Hf O O O O O Na In Na O Na O In In O O In O O O O Na", "tags": "0101010001001100011110011111000000101000011100110011001110000000111100112121111221111222211111112111122221221222211122112221111212112112212211211111111111111111", "positions_angstrom": [[1.491, 1.993, 8.944], [9.79, 4.978, 9.891], [9.067, 2.102, 5.438], [6.08, 3.508, 17.042], [9.126, 8.83, 7.596], [0.794, 6.184, 11.643], [10.117, 4.784, 8.32], [3.852, 3.66, 6.607], [1.049, 8.034, 7.663], [4.791, 8.643, 10.414], [8.272, 7.332, 5.596], [5.706, 0.946, 8.165], [7.244, 2.261, 9.65], [0.544, 10.049, 9.135], [5.2, 6.271, 7.222], [8.322, 10.027, 5.401], [3.523, 3.583, 8.167], [0.682, 0.92, 9.968], [4.511, 3.994, 11.575], [8.824, 1.806, 14.616], [10.183, 4.004, 15.03], [2.605, 4.09, 5.695], [10.39, 8.672, 8.598], [1.607, 0.822, 11.3], [5.259, 6.141, 13.785], [4.41, 6.928, 14.927], [9.576, 3.053, 13.895], [8.428, 0.339, 11.193], [1.323, 4.971, 6.069], [8.034, 4.657, 5.792], [4.728, 7.453, 6.216], [4.507, 6.543, 8.669], [7.152, 0.854, 8.916], [3.943, 8.838, 6.512], [2.639, 7.158, 10.2], [4.949, 4.838, 6.517], [8.623, 6.585, 11.759], [9.481, 3.463, 7.616], [6.614, 1.457, 5.719], [8.233, 0.871, 7.697], [0.058, 4.29, 5.33], [7.507, 10.166, 9.971], [5.277, 3.254, 12.843], [3.884, 7.87, 9.366], [1.112, 4.947, 7.698], [1.286, 8.006, 6.05], [9.662, 1.175, 10.506], [3.718, 2.836, 10.614], [4.82, 10.1, 6.085], [6.773, 6.34, 7.483], [7.517, 1.335, 12.118], [10.033, 7.693, 9.829], [9.26, 3.594, 5.999], [5.319, 1.043, 6.575], [2.614, 3.173, 9.421], [3.403, 5.206, 11.857], [1.447, 1.345, 12.903], [9.29, 6.03, 7.68], [9.034, 8.709, 5.971], [0.013, 8.662, 5.322], [8.076, 6.075, 6.599], [2.578, 8.879, 5.662], [1.52, 6.485, 5.573], [8.101, 0.973, 6.074], [1.064, 0.071, 13.812], [2.182, 5.756, 10.918], [9.857, 6.372, 10.824], [10.715, 2.461, 12.883], [3.565, 8.89, 8.091], [4.25, 2.17, 6.179], [3.7, 0.577, 15.803], [8.712, 9.707, 12.287], [7.631, 5.631, 22.908], [8.736, 9.391, 15.006], [4.919, 5.868, 23.008], [9.392, 9.333, 16.852], [7.712, 3.214, 16.921], [6.216, 7.218, 19.048], [5.401, 7.25, 16.184], [5.036, 1.965, 23.047], [8.943, 0.516, 23.05], [10.933, 8.222, 16.056], [7.653, 3.753, 19.7], [4.501, 5.777, 19.304], [5.786, 4.978, 17.705], [7.701, 7.558, 22.222], [2.137, 3.824, 21.439], [5.998, 7.581, 23.441], [0.717, 3.748, 23.027], [4.897, 9.51, 18.238], [8.769, 0.24, 18.279], [7.872, 0.257, 13.965], [4.203, 8.49, 14.431], [9.486, 4.312, 16.89], [9.1, 1.516, 20.547], [1.866, 10.54, 19.462], [10.294, 9.338, 22.843], [3.508, 7.294, 20.317], [10.05, 6.581, 19.224], [5.514, 3.476, 15.507], [7.7, 2.054, 18.725], [8.76, 8.316, 23.614], [9.046, 6.441, 21.077], [9.909, 5.368, 22.602], [6.426, 2.215, 21.614], [10.595, 1.072, 18.982], [3.45, 2.375, 21.966], [5.63, 5.655, 21.193], [2.883, 8.867, 16.9], [3.065, 5.281, 22.445], [3.714, 0.257, 23.207], [9.218, 9.272, 21.133], [7.121, 4.137, 21.46], [2.95, 6.316, 15.271], [3.972, 9.785, 20.843], [3.266, 4.358, 19.85], [10.992, 7.028, 23.088], [4.909, 9.195, 22.677], [1.85, 6.942, 16.833], [3.085, 8.876, 19.065], [5.366, 3.915, 23.522], [6.227, 0.276, 23.168], [8.754, 3.555, 22.506], [6.035, 0.28, 14.717], [7.895, 5.615, 15.708], [7.123, 6.693, 17.291], [8.588, 5.546, 18.221], [10.121, 2.06, 22.384], [9.95, 2.76, 18.153], [0.942, 0.61, 22.995], [3.431, 6.718, 17.978], [4.973, 9.454, 16.129], [7.563, 0.375, 21.542], [6.733, 9.193, 18.96], [7.025, 8.983, 16.939], [3.612, 7.608, 22.903], [2.423, 0.479, 21.474], [10.914, 0.239, 17.107], [2.029, 7.086, 21.696], [6.534, 9.029, 21.274], [1.05, 2.11, 20.781], [0.773, 5.449, 20.902], [1.571, 9.054, 21.81], [6.716, 0.547, 19.697], [9.714, 7.921, 13.52], [1.801, 10.165, 15.674], [7.085, 7.838, 10.617], [8.344, 3.887, 13.084], [4.163, 0.408, 10.456], [2.842, 2.018, 13.283], [6.702, 4.769, 14.221], [7.309, 3.336, 11.337], [5.796, 4.641, 10.833], [5.755, 2.278, 18.004], [4.529, 1.906, 14.446], [1.848, 4.466, 10.0], [11.012, 5.566, 17.562], [8.79, 7.979, 18.3], [1.143, 7.781, 18.968], [4.206, 7.624, 12.307]]}, "run_times": ["melt and quench of 2 cells with the learned potential PET-MAD, 64 runs (160 atoms): 1,886 to 6,805 s each on 4 vCPUs (AMD EPYC, Intel Xeon).", "r²SCAN relaxation, 128 runs (160 atoms): 115 to 591 s each on 16 vCPUs (AMD EPYC, Intel Xeon).", "HSE06 single point, 4 runs (160 atoms): 429 to 851 s each on 16 vCPUs (AMD EPYC, Intel Xeon)."]}